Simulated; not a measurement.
{"formula": "NaCoF3", "space_group": "Cmcm", "property": "orbital make-up of the electronic states", "method": {"name": "r²SCAN+U (U = 2.3 eV on Co), with Löwdin's projections of the states", "program": "our DFT code", "known_error": "In our tests on eleven compounds of Cr to Ni, VASP's U, which acts on other orbitals than our DFT code's, gave the d states 1 to 9 points more of the valence edge, in one made the lowest empty state another band's, and moved the d states' centre up by up to 0.4 eV and the anion's p down by up to 0.6 in the five where those were compared, while another choice of orbitals often changes a share by 10 to 60% of itself."}, "notes": ["Our DFT code projects the states on free atoms' orbitals, made orthogonal by Löwdin's method, and our own script averages over energy, so counts and shares are approximate.", "A shell's centre is the mean energy of the middle 80% of its filled states, over all its element's atoms, and its marks are the means around their 10% and 90% points. Its count includes its share of the bonds, so a formally empty shell has one too.", "What a shell has below the lowest energy that is counted, as in the 2s bands of N, O and F, is left out, so its count can be short.", "Energies are from the valence-band top, and states are counted down to −12 eV. A shell may have gaps between its marks, so its centre is a mean and needn't be a level. Weight in a distant band can pull a mark far out, and the centre too.", "The U lowers the filled states of the shell that it acts on and raises the empty ones, so these figures depend on its size.", "The shares of the highest filled and the lowest empty state are means over any states that are degenerate with them. Those within 0.3 eV can differ, since a flatter band nearby can outweigh that state.", "The rest of the states lies in shells that aren't named, such as most elements' outer s, or in no orbital, as between the atoms. Most metals' empty p shells aren't projected on, so their neighbours' counts and shares take in part of that weight.", "The remaining notes are on the crystal's structure and ground state.", "A real form can lie above another if it is made at high pressure or temperature. DFT can also misrank two forms, as r²SCAN puts rutile above anatase, and hcp Co above bcc.", "In our tests on five chlorides and bromides, the gap in r²SCAN with a U was up to 1.5 eV too narrow. We have tested no fluoride, whose gap may be several eV too narrow.", "r²SCAN+U can choose the wrong magnetic order, or give one to a crystal that really has none."], "caution": "The crystal's structure or ground state is in some doubt; see the notes after the results.", "values": {"filled_shells": {"Co 3d": {"electrons_per_atom": 7.1, "centre_eV": -2.22, "lower_mark_eV": -5.4, "upper_mark_eV": -0.1}, "F 2p": {"electrons_per_atom": 5.8, "centre_eV": -3.87, "lower_mark_eV": -5.4, "upper_mark_eV": -2.1}}, "shares_within_0.3_eV_of_the_valence_band_top_percent": {"Co 3d": 86, "F 2p": 13}, "shares_within_0.3_eV_of_the_conduction_band_bottom_percent": {"Co 3d": 96, "F 2p": 3, "the rest": 1}, "shares_of_the_highest_filled_state_percent": {"Co 3d": 85, "F 2p": 15}, "shares_of_the_lowest_empty_state_percent": {"Co 3d": 97, "F 2p": 2, "the rest": 1}}, "structure": {"cell": {"a": 3.064, "b": 9.943, "c": 7.483}, "sites": [["Na", "4c", 0, 0.2528, 0.25], ["Co", "4a", 0, 0, 0], ["F", "4c", 0, 0.9219, 0.25], ["F", "8f", 0, 0.3696, 0.5613]], "relaxed_in": "r²SCAN+U (U = 2.3 eV on Co)", "starting_structure": "a calculated one from the Materials Project"}, "ground_state": {"method": "r²SCAN+U", "program": "our DFT code", "energy_above_hull_meV_per_atom": 15, "magnetic_order": "antiferromagnetic"}, "notes_on_the_results": {"notes": ["The remaining notes are on the crystal's structure and ground state.", "The crystal lies 15 meV per atom above another structure of this formula, a measured one (COD 1546379) in space group Pnma.", "The electrons with a U may settle in several states, and this is the lowest that a search found in this cell."]}, "run_times": {"this_property": ["Our DFT code, r²SCAN+U single point with density of states (10 atoms, 324 k-points, 2,888-point k-mesh for the density of states, spin-polarised): 88 s on 16 vCPUs (AMD EPYC)."]}}